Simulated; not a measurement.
{"material": "amorphous SiO₂/largely crystalline HfO₂ with an oxide layer of 75% Ca and 25% Sn", "family": "dipole layers between amorphous silica and largely crystalline hafnia", "design": {"dopant": "Sn", "codopant": "Ca", "share": 75}, "added_cations_1e14_per_cm2": {"Ca": 5.44, "Sn": 1.81}, "method": "Learned potentials made this structure. NEP89 quenched the two films, and PET-MAD relaxed them, and then, with every mass set to 25 u, melted the middle of the stack at 5000 K, held it at 3200 K for 4.5 ps, cooled it to 1400 K in 9 ps and then to 100 K, and relaxed it. r²SCAN at 500 eV (PAW, Γ point, dipole correction) then relaxed it for up to 12 steps, towards 0.12 eV/Å. Atoms tagged 0 stayed where the potentials put them, and those tagged 2 moved as one body. The undoped stacks' and crystalline oxides' values were calculated beforehand in the DFT code, with the same PAW files. A threshold shift is the vacuum step of a blank, which is the same stack with a layer of HfO₂, less this stack's.", "check_against_measurements": "This method missed its check: for six elements, differences between mean shifts were 0.32 V off, where 0.25 was allowed and predicting no change gives 0.44. That supports a large change's direction, and not its size. The other quantities are unchecked. No measured shift was compared for Ca. No measured shift was compared for Sn.", "limits": "There is no silicon channel, gate metal or fixed charge, and the layer was put at the interface by hand. The potentials have no explicit long-range electrostatics. PET-MAD's energies favour large dipoles more than r²SCAN's do, so it probably exaggerates differences between layers. The slab's free faces can set its gap. The melt's height is fixed by an assumed volume for each oxide, which the added thickness mostly repeats.", "note": "This is one small glass. Its step scatters from glass to glass by 0.6 to 1.2 V, depending on the layer, so only the mean of many is a prediction. A state's shares are as the DFT code divides it among the atoms, and another division would give other shares.", "zero_of_the_shifts": "The blank only adds HfO₂ to HfO₂, which should shift nothing, yet its vacuum step lies 0.26 ± 0.05 V from that of the stack with no layer, for an unknown cause. So the zero of these shifts is unsure by about that much, and those from the blank were mostly more negative than the measured ones.", "threshold_shift_of_all_cells_V": {"mean": -0.666, "standard_error": 0.08, "cells": 123, "mean_from_the_stack_with_no_layer": -0.394}, "r2SCAN": {"vacuum_step_hafnia_less_silica_eV": 1.216, "slab_gap_eV": 2.569, "highest_filled_state_shares": {"Si": 0.0, "O": 0.95, "Hf": 0.03, "Ca": 0.0, "Sn": 0.01}, "lowest_empty_state_shares": {"Si": 0.06, "O": 0.59, "Hf": 0.01, "Ca": 0.05, "Sn": 0.29}, "threshold_shift_V": -2.177, "largest_force_left_eV_per_angstrom": 0.577, "dopants": {"Ca": {"effective_coordination_number": 4.82, "oxygen_bond_angstrom": 2.336, "share_of_its_oxygens_on_Si": 0.58, "share_of_its_oxygens_on_Hf": 0.38}, "Sn": {"effective_coordination_number": 4.18, "oxygen_bond_angstrom": 1.998, "share_of_its_oxygens_on_Si": 0.56, "share_of_its_oxygens_on_Hf": 0.33}}, "Si_O_Si_bridges": 42, "oxygens_on_one_Si": 11, "O_O_bonds": 0}, "structure_from_the_learned_potentials": {"cell_angstrom": [10.5, 10.5, 29.0], "elements": "Si O Si O O Si Si O Si O O O O Si O Si O O O O Si O Si O O Si Si Si O O O O Si O O Si O O O Si O O O Si O Si O O O O O O O Si Si O O O O O O O Si Si Si O Si O O Si O O Hf Hf Hf Hf Hf O O O Hf Hf O Hf Hf O O O O O O Hf O O O O O O Hf Hf O Hf O O O O O O Hf O O O Hf O Hf O Hf Hf O O O O O Hf O Hf O O O O O Hf Hf O Hf Hf O O O O O O O O O Ca Ca O O Ca O Ca Ca Sn Ca O O O Sn O O O", "tags": "111100101001000000000101111000010101001010100010101100110001111111110011222122222111221121121212111112121112121222121121221212121221122121112122111111111111111111", "positions_angstrom": [[6.89, 4.761, 9.175], [3.633, 3.019, 12.216], [1.022, 10.217, 11.647], [10.422, 8.21, 15.08], [0.617, 8.298, 5.907], [5.634, 7.336, 8.588], [4.871, 4.028, 12.705], [6.863, 6.361, 9.037], [10.046, 8.327, 13.558], [8.092, 10.269, 7.984], [0.619, 5.64, 6.043], [7.71, 8.258, 15.909], [3.835, 1.949, 5.417], [0.667, 4.243, 6.873], [4.625, 6.351, 7.762], [8.202, 0.136, 6.389], [4.425, 3.103, 7.658], [7.179, 9.641, 5.577], [0.771, 4.534, 8.472], [8.822, 2.155, 8.618], [4.677, 1.736, 8.497], [5.368, 4.52, 9.659], [8.435, 2.931, 7.251], [1.386, 9.145, 10.419], [6.271, 3.369, 12.153], [4.42, 5.706, 10.336], [3.616, 1.529, 11.495], [1.352, 7.004, 6.503], [7.817, 1.752, 6.266], [5.42, 7.312, 5.416], [9.778, 3.491, 6.551], [0.695, 9.398, 13.002], [3.579, 0.453, 6.06], [8.726, 2.465, 11.48], [2.006, 3.444, 6.44], [4.468, 0.158, 13.897], [9.753, 10.49, 5.909], [1.272, 7.04, 8.137], [4.853, 7.302, 10.032], [5.799, 8.831, 5.982], [4.643, 0.577, 12.275], [2.869, 7.014, 5.954], [2.133, 0.875, 11.677], [7.788, 0.97, 9.032], [6.238, 1.427, 8.821], [0.658, 9.84, 6.405], [7.887, 4.66, 10.475], [2.009, 0.063, 5.85], [0.7, 5.831, 10.782], [0.725, 9.852, 8.014], [7.759, 0.322, 10.508], [8.074, 0.734, 13.257], [3.978, 0.544, 7.638], [3.627, 3.347, 6.263], [1.033, 5.985, 12.479], [9.614, 8.046, 9.468], [5.976, 8.555, 7.575], [4.214, 4.76, 5.664], [7.401, 4.099, 7.774], [0.802, 4.67, 13.425], [8.521, 8.681, 13.144], [3.917, 1.758, 9.924], [7.82, 3.717, 11.852], [1.424, 5.709, 9.356], [8.641, 0.868, 11.778], [4.633, 5.46, 11.906], [0.458, 8.75, 9.168], [8.518, 4.483, 13.061], [4.566, 9.791, 5.499], [4.319, 6.324, 6.159], [10.111, 0.378, 11.295], [2.962, 5.48, 9.688], [6.954, 4.466, 22.053], [9.541, 2.712, 23.151], [4.291, 9.715, 23.144], [2.578, 4.245, 18.074], [9.543, 9.712, 23.149], [8.394, 0.966, 23.577], [5.545, 6.213, 21.568], [2.823, 6.215, 21.764], [1.707, 4.466, 22.055], [5.664, 6.186, 19.463], [4.3, 4.719, 19.102], [10.495, 2.668, 19.458], [9.54, 6.211, 23.151], [5.585, 4.468, 23.528], [9.455, 7.937, 19.496], [3.929, 2.589, 17.846], [0.334, 7.968, 23.517], [4.327, 7.726, 19.17], [4.239, 1.023, 19.853], [1.707, 7.966, 22.047], [1.725, 6.254, 18.138], [8.393, 4.466, 23.579], [9.235, 9.781, 17.755], [0.334, 4.461, 23.525], [8.616, 4.192, 15.788], [1.44, 0.929, 19.986], [2.672, 8.181, 18.111], [2.797, 0.995, 18.486], [3.922, 9.872, 17.951], [6.956, 7.96, 22.049], [6.907, 6.154, 17.878], [2.82, 2.718, 21.767], [6.714, 1.056, 19.758], [9.523, 6.22, 17.585], [5.634, 9.522, 14.156], [0.296, 2.708, 21.569], [5.414, 2.789, 19.349], [8.075, 6.211, 21.757], [6.746, 7.971, 19.918], [5.542, 2.724, 21.568], [6.958, 0.965, 22.049], [2.82, 9.716, 21.756], [0.005, 9.718, 19.407], [5.583, 0.967, 23.516], [7.995, 0.921, 18.042], [5.373, 9.689, 19.417], [8.394, 7.958, 23.577], [1.453, 4.378, 19.894], [8.07, 2.717, 21.763], [3.144, 7.969, 23.574], [7.587, 0.873, 15.962], [4.291, 2.717, 23.154], [1.477, 8.096, 19.883], [1.705, 0.965, 22.05], [2.356, 6.716, 12.877], [3.144, 0.964, 23.575], [2.57, 7.876, 16.158], [0.293, 9.716, 21.564], [5.585, 7.966, 23.52], [8.03, 8.028, 17.85], [8.263, 4.48, 17.821], [3.143, 4.469, 23.584], [4.292, 6.216, 23.153], [0.124, 6.244, 19.411], [5.543, 9.711, 21.561], [6.674, 2.912, 17.75], [6.716, 9.666, 17.999], [6.729, 4.41, 19.941], [0.3, 6.211, 21.57], [9.19, 2.611, 17.882], [0.334, 0.96, 23.523], [8.067, 9.713, 21.767], [2.243, 4.558, 16.176], [3.791, 7.701, 14.289], [6.211, 2.724, 15.53], [0.526, 2.079, 14.574], [1.419, 9.89, 17.862], [0.837, 6.324, 16.007], [4.491, 1.498, 14.777], [8.574, 7.056, 11.116], [1.334, 9.909, 15.466], [9.808, 3.548, 14.364], [2.683, 3.108, 14.604], [9.407, 0.913, 19.697], [9.457, 4.519, 19.498], [3.104, 9.842, 14.112], [7.535, 9.808, 14.702], [1.406, 2.539, 18.005], [4.822, 4.25, 14.258], [10.196, 6.933, 12.699]]}, "structure_after_r2SCAN": {"cell_angstrom": [10.5, 10.5, 29.0], "elements": "Si O Si O O Si Si O Si O O O O Si O Si O O O O Si O Si O O Si Si Si O O O O Si O O Si O O O Si O O O Si O Si O O O O O O O Si Si O O O O O O O Si Si Si O Si O O Si O O Hf Hf Hf Hf Hf O O O Hf Hf O Hf Hf O O O O O O Hf O O O O O O Hf Hf O Hf O O O O O O Hf O O O Hf O Hf O Hf Hf O O O O O Hf O Hf O O O O O Hf Hf O Hf Hf O O O O O O O O O Ca Ca O O Ca O Ca Ca Sn Ca O O O Sn O O O", "tags": "111100101001000000000101111000010101001010100010101100110001111111110011222122222111221121121212111112121112121222121121221212121221122121112122111111111111111111", "positions_angstrom": [[6.876, 4.769, 9.171], [3.825, 3.154, 12.106], [1.204, 10.347, 11.593], [10.669, 8.439, 15.042], [0.617, 8.298, 5.907], [5.634, 7.336, 8.588], [5.142, 4.011, 12.65], [6.863, 6.361, 9.037], [10.213, 8.463, 13.542], [8.092, 10.269, 7.984], [0.619, 5.64, 6.043], [7.984, 8.448, 15.774], [3.835, 1.949, 5.417], [0.667, 4.243, 6.873], [4.625, 6.351, 7.762], [8.202, 0.136, 6.389], [4.425, 3.103, 7.658], [7.179, 9.641, 5.577], [0.771, 4.534, 8.472], [8.822, 2.155, 8.618], [4.677, 1.736, 8.497], [5.354, 4.544, 9.667], [8.435, 2.931, 7.251], [1.636, 9.258, 10.4], [6.507, 3.295, 12.086], [4.432, 5.749, 10.414], [3.725, 1.651, 11.461], [1.352, 7.004, 6.503], [7.817, 1.752, 6.266], [5.42, 7.312, 5.416], [9.778, 3.491, 6.551], [0.732, 9.636, 12.944], [3.579, 0.453, 6.06], [9.059, 2.556, 11.488], [2.006, 3.444, 6.44], [4.538, 0.058, 13.655], [9.753, 10.49, 5.909], [1.272, 7.04, 8.137], [4.837, 7.33, 10.016], [5.799, 8.831, 5.982], [4.827, 0.723, 12.148], [2.869, 7.014, 5.954], [2.236, 1.065, 11.738], [7.788, 0.97, 9.032], [6.238, 1.427, 8.821], [0.658, 9.84, 6.405], [7.962, 4.62, 10.371], [2.009, 0.063, 5.85], [0.639, 5.928, 10.686], [0.725, 9.852, 8.014], [7.839, 0.458, 10.54], [8.516, 0.709, 13.167], [3.978, 0.544, 7.638], [3.627, 3.347, 6.263], [1.262, 6.056, 12.284], [9.674, 8.203, 9.69], [5.976, 8.555, 7.575], [4.214, 4.76, 5.664], [7.401, 4.099, 7.774], [1.084, 4.714, 13.169], [8.678, 8.616, 13.064], [3.884, 1.801, 9.875], [8.026, 3.744, 11.766], [1.446, 5.754, 9.301], [8.926, 0.941, 11.669], [4.975, 5.499, 11.934], [0.451, 8.985, 9.338], [8.677, 4.679, 12.891], [4.566, 9.791, 5.499], [4.319, 6.324, 6.159], [10.31, 0.4, 10.952], [2.966, 5.479, 9.757], [7.43, 4.76, 21.735], [10.018, 3.007, 22.833], [4.767, 10.009, 22.826], [3.007, 4.546, 17.745], [10.02, 10.006, 22.831], [8.871, 1.26, 23.259], [6.021, 6.508, 21.25], [3.3, 6.509, 21.446], [2.184, 4.76, 21.737], [6.064, 6.452, 19.159], [4.737, 4.958, 18.77], [10.961, 2.961, 19.136], [10.017, 6.505, 22.833], [6.061, 4.762, 23.21], [9.897, 8.292, 19.344], [4.407, 2.835, 17.417], [0.811, 8.262, 23.199], [4.751, 7.988, 18.828], [4.676, 1.313, 19.477], [2.184, 8.26, 21.73], [2.102, 6.505, 17.845], [8.87, 4.76, 23.261], [9.629, 10.059, 17.496], [0.81, 4.755, 23.207], [9.505, 4.884, 15.667], [1.905, 1.223, 19.639], [3.078, 8.434, 17.774], [3.229, 1.258, 18.109], [4.345, 10.121, 17.609], [7.433, 8.254, 21.731], [7.276, 6.421, 17.585], [3.297, 3.012, 21.45], [7.177, 1.391, 19.48], [9.844, 6.647, 17.478], [5.864, 9.694, 14.037], [0.772, 3.002, 21.251], [5.864, 3.073, 19.068], [8.551, 6.506, 21.439], [7.187, 8.233, 19.575], [6.018, 3.018, 21.25], [7.434, 1.26, 21.732], [3.297, 10.01, 21.438], [0.458, 10.026, 19.112], [6.06, 1.261, 23.198], [8.426, 1.224, 17.792], [5.763, 9.953, 19.113], [8.871, 8.252, 23.259], [1.922, 4.638, 19.567], [8.546, 3.011, 21.445], [3.62, 8.263, 23.256], [7.744, 1.14, 15.74], [4.768, 3.011, 22.836], [1.937, 8.386, 19.551], [2.181, 1.259, 21.732], [2.696, 6.684, 12.343], [3.62, 1.258, 23.257], [2.907, 8.053, 15.842], [0.769, 10.011, 21.246], [6.061, 8.26, 23.202], [8.444, 8.292, 17.722], [8.656, 4.783, 17.626], [3.62, 4.763, 23.267], [4.769, 6.51, 22.835], [0.556, 6.57, 19.17], [6.02, 10.005, 21.243], [7.102, 3.209, 17.463], [7.124, 10.0, 17.76], [7.196, 4.697, 19.61], [0.776, 6.505, 21.252], [9.611, 2.912, 17.566], [0.811, 1.254, 23.205], [8.543, 10.007, 21.449], [2.642, 4.88, 15.844], [4.02, 7.5, 14.01], [5.862, 2.51, 15.691], [0.646, 2.203, 14.318], [1.847, 10.151, 17.518], [0.965, 6.47, 15.836], [4.113, 1.258, 14.664], [8.78, 6.955, 11.358], [1.784, 10.026, 15.149], [10.05, 3.762, 14.18], [2.739, 3.227, 14.427], [9.863, 1.225, 19.398], [9.924, 4.799, 19.213], [3.342, 9.532, 13.519], [7.75, 9.972, 14.614], [1.864, 2.832, 17.642], [5.069, 4.104, 14.211], [10.556, 7.056, 12.769]]}, "run_times": ["melt and quench of 2 cells with the learned potential PET-MAD, 64 runs (162 atoms): 1,901 to 6,134 s each on 4 vCPUs (AMD EPYC, Intel Xeon).", "r²SCAN relaxation, 128 runs (162 atoms): 123 to 1,045 s each on 16 vCPUs (AMD EPYC, Intel Xeon).", "HSE06 single point, 4 runs (162 atoms): 644 to 1,051 s each on 16 vCPUs (Intel Xeon)."]}